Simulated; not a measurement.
{"film": "amorphous In–Ga oxide (In:Ga = 1:1)", "defect": "an oxygen vacancy", "series": "Oxygen vacancies in amorphous In–Ga oxide (In:Ga = 1:1), from site to site", "method": "Plane-wave PAW DFT in our DFT code, at the one k-point (¼, ¼, ¼) and at the film's own fixed lattice. r²SCAN found the structures, with the middle of a smooth cutoff at 330 eV in the searches and then at 540 eV. HSE06, DD-PBE0 and HISS are single points at those structures, at 510 eV. DD-PBE0 has 1/ε∞ = 0.275 of exact exchange, by the film's calculated ε∞, and HISS is a double range-separated hybrid. An even number of electrons was relaxed without spin, and then tested for a lower magnetic state in r²SCAN, but in the hybrids only at saddles with a narrow gap. \"HSE06, relaxed\" is no single point, but has each structure converged again in HSE06. At each charge DFT relaxed starting structures about the site, and for a full shell that stayed there a learned potential proposed more. The lowest form at the site was taken, which needn't be the lowest in the cell. Where hops were searched, it then settled, step by step, into any lower minimum that it reaches with its electrons kept, either over less than 0.2 eV or, if that minimum is no hop away, by a way no higher than its lowest hop. Values are for the settled form unless they say otherwise. A vacancy lies at that O site of the perfect film which is left over when all O are matched to those by the least movement, so it can move while trapped electrons stay on some of the same metals. An ionised one often settles at another site, and its main level then includes that move. Annealing, which wasn't done, would let an ionised one find lower sites and the glass close up further about it, and so raise its levels. A formation energy has the Fermi level at the conduction edge, counts O from ½O₂ and H from ½H₂ at rest, and has Kumagai and Oba's correction for a charge's images. A level (q/q′) is the Fermi level at which those charges tie. Levels are counted from the same method's conduction edge in the perfect cell, with its atoms at rest, so a negative one is in the gap and a positive one in the band. That edge is at Γ, from a 2×2×2 mesh. Electrons that spread over more than a quarter of the atoms are the band's, and give no value. Atoms' shares and charges, lengths and harmonic wavenumbers are r²SCAN's. A free energy adds the ideal gas and three modes for each atom that comes or goes, and no other change in the film's vibrations or edges. To see whether the glass itself had relaxed, each full shell's form was undone, with any missing O put back in the best of up to 25 holes. A form one hop away wasn't, and may include such a gain. It's the end of one of the lowest few hops, and others may end lower. In, Ga and Zn count as bonded to O within 2.65, 2.35 and 2.5 Å, and to H within 2.45, 2.2 and 2.25. A bond to O is broken or made if it passes that by 0.15 Å on both sides. Coordinates are in Å from the O, the vacant site, the H or the middle of two H.", "film's_making": "The film is modelled by 8 cubic, periodic and stoichiometric cells of 180 atoms, with no surface and no hydrogen of their own. A learned potential cooled each from a melt, at 10 K/ps from 1,900 to 700 K, at no pressure. r²SCAN relaxed the cells to zero pressure, though a cube keeps a shear stress of about 1 GPa, and aged them: it put a vacancy (neutral, and +2) or a proton at each O, or a hydride beside each metal atom, relaxed, undid that and relaxed again, and kept any form that was over 0.04 eV lower with no O–O or metal–metal bond. A wider search can still find lower ones. A sputtered or ALD film isn't made so, and its structure may differ.", "known_errors": "At 34 sites r²SCAN's search was repeated with twice the effort and another seed. Of their 60 forms, 49 kept their energy within 0.05 eV. Seven came out lower, by up to 0.4 eV (about 30% of r²SCAN's gap), and four higher, by up to 0.75. Forms in five compositions were relaxed again in cells eight times as large, in r²SCAN at the lower cutoff and with no new search. Some bare vacancies then gave their electrons to the band, and fell by 0.4 to 1.5 eV (30% of r²SCAN's gap or more), so the small cell can hold forms that a film wouldn't. They were all three neutral ones whose filled level lay within 0.3 eV of the conduction edge, three of 13 from there to 0.7, and seven of nine at +1 within 0.6, but none of 13 deeper forms. With electrons kept at the defect, 39 levels moved by 0.05 eV (root mean square; 4% of that gap), and 81 formation energies by 0.06, but 20 others, in which more than five atoms move over 0.5 Å, by 0.18 (15%). At the same structures, 16 r²SCAN levels differed in VASP by 0.04 eV, and 40 formation energies by 0.07 (root mean squares; 3 and 5% of the gap). From each method's conduction edge, 29 levels lay on average 0.57 eV higher in r²SCAN than in the RPA with G₀W₀'s edge, and 0.40 higher in HSE06 (19 and 14% of G₀W₀'s gap). DD-PBE0's and HISS's differed from the RPA's by 2 and 5% of it (root mean squares), though their gaps are 17% wider. Where the ionised vacancy barely stays at its site, how far it settles depends on the search. ", "lab_check": "We found no measured thermodynamic level or formation energy of this defect in an amorphous film, so those and their trends with composition are unchecked. In crystalline ZnO, each method makes the vacancy deep, with no stable +1 charge, as is observed. Its filled level's depth there was 32% (1.0 eV) less than its absorption peak's energy in HSE06, which misses our bar of 0.8 eV, and 9 to 11% less in DD-PBE0 and HISS. With no bar set, 53 neutral vacancies' filled levels in amorphous InGaZnO₄ were compared with the mean optical depths of states in two sorts of transistor, which were put down to vacancies only by comparison with DFT. On average HSE06's were 17 and 31% too shallow, DD-PBE0's 36 and 13% too deep, and HISS's within 15%. HSE06's gap of amorphous InGaZnO₄ is 21% under measured ones, and DD-PBE0's and HISS's are 8 to 9% over.", "cell": {"atoms": "In36 Ga36 O108", "side_Å": 13.14, "film's_density_g/cm³": 6.02}, "site": "cell 1, site 78 (In3), an O that was chosen at random, apart from its cell's others", "that_O_in_the_perfect_film": {"its_metals_(and_how_many_O_each_has)": "In at 2.06 Å (6 O), In at 2.06 Å (5 O), In at 2.19 Å (5 O)", "Bader_charge_e": -1.27, "electron's_potential_energy_over_the_mean_at_O_eV": 0.14, "atoms_within_3.5_Å_xyz": "O 0.00 0.00 0.00; In 1.89 0.72 -0.38; In -1.71 0.81 -0.83; In -0.63 -2.09 0.22; O -2.47 -1.17 -0.43; O 1.95 0.95 1.97; O 1.04 -2.66 -0.88; O 1.18 2.87 -0.06; O 1.62 -1.98 1.77; O -1.86 0.02 -2.89; Ga 1.63 -0.56 2.98; In 0.62 2.77 1.96; O -1.52 2.65 -1.67; O 3.34 -0.92 -0.46"}, "cell's_gap_eV": {"r²SCAN": 1.6, "HSE06": 2.63, "DD-PBE0": 3.58, "HISS": 3.61, "HSE06, relaxed": 2.66}, "calculated_static_permittivity_in_the_correction": 12.9, "charges": [{"charge": "+2", "starting_structures": "27, of which 6 went to another place or bonding", "has_settled_at_another_O_site": {"its_metals_(and_how_many_O_each_has)": "Ga at 1.83 Å (4 O), Ga at 2.02 Å (6 O), In at 2.10 Å (6 O)", "Bader_charge_e": -1.31, "electron's_potential_energy_over_the_mean_at_O_eV": 0.08}, "from_the_chosen_site_Å": 5.06, "film's_change": {"furthest_move": "O by 3.79 Å", "move_over_0.5_Å": "13 O, 3 In and 3 Ga", "bonds_broken": "9 In–O and 5 Ga–O", "bonds_made": "10 In–O and 4 Ga–O"}, "atoms_within_3.5_Å_xyz": "O -0.79 1.28 -0.46; In 1.40 -1.51 -0.11; O 1.63 0.06 1.26; Ga -0.04 0.64 2.10; Ga 0.61 1.54 -1.58; O 1.67 0.00 -1.86; Ga -2.49 0.58 -0.87; O -0.25 -2.67 -0.44; O -0.20 -1.24 2.55; O -1.90 0.94 2.05; O 0.20 2.54 1.67; O -2.95 -0.74 0.30; Ga -1.32 2.82 0.65; O 1.98 2.44 -0.74; O -2.22 -0.11 -2.50", "formation_energy_eV": {"r²SCAN": 2.66, "HSE06": 2.72, "DD-PBE0": 3.54, "HISS": 3.64, "HSE06, relaxed": 2.81}, "of_which_the_images'_correction_in_r²SCAN_eV": 0.22, "formation_energy_at_the_chosen_site,_before_it_settles_eV": {"r²SCAN": 4.07, "HSE06": 4.33, "DD-PBE0": 5.21, "HISS": 5.62, "HSE06, relaxed": 4.38}}, {"charge": "+1", "starting_structures": "3, of which 1 gave electrons to the conduction band", "trapped_electrons": {"of_the_highest_filled_level": "In with 5 O has 30% (and gains 0.46 e), In with 5 O has 12% (and gains 0.17 e)", "closest_of_those_metals": "In–In at 3.47 Å, against 3.63 in the perfect film"}, "film's_change": {"furthest_move": "O by 0.92 Å", "move_over_0.5_Å": "1 O", "bonds_broken": "1 In–O", "bonds_made": "1 In–O"}, "trapped_electrons'_Kohn–Sham_level_eV": {"r²SCAN": -0.96, "HSE06": -1.52, "DD-PBE0": -2.38, "HISS": -2.13, "HSE06, relaxed": -1.55}, "formation_energy_eV": {"r²SCAN": 3.95, "HSE06": 4.07, "DD-PBE0": 4.55, "HISS": 5.0, "HSE06, relaxed": 4.1}, "of_which_the_images'_correction_in_r²SCAN_eV": 0.12}, {"charge": "0", "starting_structures": "28", "trapped_electrons": {"of_the_highest_filled_level": "In with 5 O has 21% (and gains 0.62 e), In with 4 O has 18% (and gains 0.54 e)", "closest_of_those_metals": "In–In at 2.98 Å, against 3.63 in the perfect film"}, "film's_change": {"furthest_move": "In by 0.39 Å"}, "atoms_within_3.5_Å_xyz": "In -1.32 0.76 -0.80; In 1.64 0.77 -0.51; O -2.19 -1.18 -0.29; In -0.67 -2.45 0.36; O 1.89 0.97 1.94; O 0.96 -2.59 -0.88; O 1.44 -1.93 1.72; O 1.15 3.01 -0.06; O -1.81 -0.02 -2.84; Ga 1.56 -0.53 2.97; O 3.26 -0.87 -0.49; Ga 2.48 -2.43 0.13; O -1.58 2.62 -1.69", "trapped_electrons'_Kohn–Sham_level_eV": {"r²SCAN": -1.11, "HSE06": -1.74, "DD-PBE0": -2.6, "HISS": -2.35, "HSE06, relaxed": -1.83}, "formation_energy_eV": {"r²SCAN": 3.31, "HSE06": 3.15, "DD-PBE0": 3.22, "HISS": 3.65, "HSE06, relaxed": 3.14}, "a_lower_form_one_hop_away": {"hop": "the vacancy moves", "barrier_in_r²SCAN_eV": 1.87, "formation_energy_eV": {"r²SCAN": 3.0, "HSE06": 2.79, "DD-PBE0": 2.85, "HISS": 3.21, "HSE06, relaxed": 2.8}}}], "level_(+2/0)_from_the_conduction_edge_eV": {"r²SCAN": 0.32, "HSE06": 0.22, "DD-PBE0": -0.16, "HISS": 0.01, "HSE06, relaxed": 0.17}, "that_level_with_the_lower_forms_one_hop_away_eV": {"r²SCAN": 0.17, "HSE06": 0.04, "DD-PBE0": -0.35, "HISS": -0.22, "HSE06, relaxed": 0.0}, "stable_charge_at_the_conduction_edge,_before_any_hop": {"r²SCAN": "+2", "HSE06": "+2", "DD-PBE0": "0", "HISS": "+2", "HSE06, relaxed": "+2"}, "those_methods_agree_on_it": false, "levels_with_every_charge_at_the_chosen_site_eV": {"(+2/0)": {"r²SCAN": -0.38, "HSE06": -0.59, "DD-PBE0": -0.99, "HISS": -0.99, "HSE06, relaxed": -0.62}, "(+2/+1)": {"r²SCAN": -0.13, "HSE06": -0.26, "DD-PBE0": -0.66, "HISS": -0.63, "HSE06, relaxed": -0.28}, "(+1/0)": {"r²SCAN": -0.63, "HSE06": -0.92, "DD-PBE0": -1.33, "HISS": -1.34, "HSE06, relaxed": -0.95}}, "correlation_energy_U_there,_the_second_electron's_level_less_the_first's_eV": {"r²SCAN": -0.51, "HSE06": -0.66, "DD-PBE0": -0.67, "HISS": -0.72, "HSE06, relaxed": -0.67}, "notes": ["At charge +2, the film doesn't go back once the defect is undone, but in r²SCAN stays 0.75 eV over where it began.", "In HISS and relaxed HSE06, the other charge is the stable one after that hop."], "note_on_the_runs": "A run of rough relaxations has up to four, with the time of all and the steps of the longest.", "run_times": ["rough r²SCAN relaxations of a search, in our DFT code, 34 runs (179 to 180 atoms): 66 to 883 s each on 8 vCPUs (AMD EPYC, Intel Xeon).", "relaxations with a learned potential, and not DFT, 2 runs (179 atoms): 5 to 7 s each on one shared H100.", "r²SCAN relaxation and single point, in our DFT code, 5 runs (179 to 180 atoms): 175 to 443 s each on 8 vCPUs (AMD EPYC).", "single points in HSE06, DD-PBE0, HISS, with the search for lower states, in our DFT code, 5 runs (179 to 180 atoms): 38 to 72 s each on one H200.", "HSE06 relaxation and single point, in our DFT code, 5 runs (179 to 180 atoms): 20 to 51 s each on one H200.", "the molecule O₂ in each method, in our DFT code (2 atoms): 256 s on 8 vCPUs (AMD EPYC).", "r²SCAN force constants by finite differences, in our DFT code (180 atoms): 295 s on 8 vCPUs (AMD EPYC).", "rough r²SCAN relaxations of a search, in our DFT code (180 atoms): 9 s on one H200.", "r²SCAN relaxation and single point, in our DFT code (180 atoms): 14 s on one H200.", "single points in r²SCAN, HSE06, DD-PBE0, HISS, with the search for lower states, in our DFT code (180 atoms): 132 s on one H200.", "single points in HSE06, with the search for lower states, in our DFT code (180 atoms): 41 s on one H200."]}